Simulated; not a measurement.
{"formula": "Y3Au2Zn2Si4", "space_group": "Immm", "property": "plasma frequency and Fermi velocity", "method": {"name": "r²SCAN", "program": "The DFT code and BoltzTraP2 26.3.1", "known_error": "In our tests on 28 metals, its plasma frequencies missed the measured ones by 13% in the median and were mostly too high, most of all in the magnets Fe and FeSn, at 1.7 and 2.6 times the measured."}, "notes": ["BoltzTraP2 interpolated the bands from 1149 irreducible k-points. The sums over the Fermi surface are at 300 K, without spin–orbit coupling. The plasma frequency is Drude's, unscreened. All electrons are taken to have one mean free path λ, which isn't calculated. Correlations that make electrons heavier are left out."], "structure": {"cell": {"a": 4.046, "b": 4.178, "c": 24.838}, "sites": [["Y", "2a", 0, 0, 0], ["Y", "4j", 0.5, 0, 0.3539], ["Au", "4j", 0.5, 0, 0.0951], ["Zn", "4i", 0, 0, 0.2509], ["Si", "4i", 0, 0, 0.4531], ["Si", "4j", 0.5, 0, 0.1918]], "relaxed_in": "r²SCAN", "starting_structure": "a calculated one from the Open Quantum Materials Database"}, "values": {"plasma_frequency_eV": 3.47, "rms_fermi_velocity_1e5_m_per_s": 4.83, "resistivity_times_mean_free_path_1e-16_ohm_m2": 21.4, "lowest_plasma_frequency_eV": 2.44, "highest_plasma_frequency_eV": 3.99, "resistivity_times_mean_free_path_along_best_axis_1e-16_ohm_m2": 17.0, "resistivity_times_mean_free_path_along_worst_axis_1e-16_ohm_m2": 41.4}, "ground_state": {"method": "r²SCAN", "program": "dft", "energy_above_hull_meV_per_atom": 7, "magnetic_order": "none"}, "notes_on_the_results": {"notes": ["The plasma frequency is 3.99 eV along b, 3.76 along a and 2.44 along c, with a root mean square of 3.47. On their own k-mesh, these sums have 0.38 states per eV and atom at the Fermi level.", "The resistivity times λ is 17.0 × 10⁻¹⁶ Ω m² along a, 17.5 along b and 41.4 along c, with a harmonic mean of 21.4."]}, "run_times": {"this_property": ["r²SCAN single point with band energies, 7 runs (11 atoms, 200 k-points): from 9 s (bands at 86 k-points) to 24 s (bands at 1,149 k-points) on 16 vCPUs (AMD EPYC), summing to 1.7 min.", "BoltzTraP2, band interpolation and Boltzmann transport, 4 runs (11 atoms, 5 bands): from 4 s (86 irreducible k-points) to 11 s (1,149 irreducible k-points) on 4 vCPUs (AMD EPYC), summing to 25 s.", "Together these used 28 vCPU-minutes."]}}